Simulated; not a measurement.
{"formula": "Ca3AlN3", "space_group": "Cmcm", "property": "band gap", "method": {"name": "HSE06, without phonons or spin–orbit coupling, but for the values that name the coupling", "program": "dft", "known_error": "In our tests on 150 semiconductors to which it gave 1 to 4 eV, HSE06 missed the measured gap by 0.3 eV on average, and was up to about 1 eV too narrow in ionic ones."}, "notes": ["Coordinates of k are in the reciprocal axes of the conventional cell."], "caution": "The crystal's structure or ground state is in some doubt; see the notes after the results.", "structure": {"cell": {"a": 8.556, "b": 10.292, "c": 4.996}, "sites": [["Ca", "4c", 0, 0.1022, 0.25], ["Ca", "8g", 0.2278, 0.3829, 0.25], ["Al", "4c", 0, 0.6949, 0.25], ["N", "4c", 0, 0.8771, 0.25], ["N", "8g", 0.1981, 0.6278, 0.25]], "relaxed_in": "r²SCAN", "starting_structure": "a calculated one from the Open Quantum Materials Database"}, "values": {"band_gap_eV": 1.06, "gap_type": "indirect", "valence_top_at": "zone-boundary point k = (0, 1, 0)", "conduction_bottom_at": "Γ", "least_direct_gap_eV": 1.28, "least_direct_gap_at": "Γ", "band_gap_with_spin_orbit_eV": 1.06}, "ground_state": {"method": "r²SCAN", "program": "dft", "energy_above_hull_meV_per_atom": 97, "band_gap_eV": 0.55, "magnetic_order": "none"}, "notes_on_the_results": {"notes": ["Spin–orbit coupling doesn't change the gap in r²SCAN on this structure, and so is taken not to change HSE06's.", "The remaining notes are on the crystal's structure and ground state.", "The crystal lies 97 meV per atom above another structure of this formula, one from the Materials Project in space group P2_1/c."]}, "run_times": {"this_property": ["HSE06 single point (14 atoms, 64 k-points): 28 s on 16 vCPUs (Intel Xeon).", "r²SCAN+SOC single point with band energies (14 atoms, 64 k-points, with a search for the band edges over many further k-points): 21 s on 16 vCPUs (Intel Xeon).", "Together these used 13 vCPU-minutes.", "Of these, the runs added for a study of the band edges with spin–orbit coupling (methods run: r²SCAN+SOC) used 5.6 vCPU-minutes.", "A calculation may also rest on runs that weren't added for it."]}}